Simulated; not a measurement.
{"formula": "TlFeSe2", "space_group": "C2/m", "property": "magnetic ground state among collinear orders", "method": {"name": "r²SCAN+rVV10", "program": "dft", "known_error": "On insulators without a U in our tests, it told rightly whether a magnet has a net moment or is an antiferromagnet in 124 of 135, missed measured ordered moments by 0.4 μB on average, and gave an order to 9 of 22 that really have none. Its competing phases and elements may have used one too. Put on one zero, their energies agreed within 0.13 meV per atom in nine of ten, but about one magnetic run in fifty ended in another state."}, "notes": ["The moments are spins alone, and a site's is that within a sphere whose radius is about 0.4 of its atom's shortest bond.", "The values with spin–orbit coupling rest on a further run, with no atom moved and the spins started along c. All the others leave it out.", "r²SCAN's large moments can open a gap in a chalcogenide or pnictide of Fe, Co or Ni that is really a metal, as FeSe is, though a real gap may also be over twice as wide."], "caution": "Some of these results are doubtful; see the notes after them.", "values": {"magnetic_order": "antiferromagnetic", "kind_of_order_is_decided_in_this_method": true, "net_moment_μB_per_formula_unit": 0.0, "site_moments_μB": {"Fe": [3.24, -3.24]}, "with_spin_orbit": {"sizes_of_spin_moments_μB": {"Fe": 3.24}}, "without_it_on_the_same_k_points": {"sizes_of_spin_moments_μB": {"Fe": 3.24}}, "list_of_orders": [{"order": "the ground state's order (spins opposed in all of the Fe–Fe pairs at 2.75 Å, all at 2.78 Å, none at 6.02 Å and all at 6.72 Å)", "energy_meV_per_magnetic_atom": -519}, {"order": "spins opposed in all of the Fe–Fe pairs at 2.75 Å, all at 2.78 Å, all at 6.02 Å and all at 6.72 Å", "energy_meV_per_magnetic_atom": -517}, {"order": "spins opposed in all of the Fe–Fe pairs at 2.75 Å, all at 2.78 Å, none at 6.02 Å and none at 6.72 Å", "energy_meV_per_magnetic_atom": -508}, {"order": "spins opposed in all of the Fe–Fe pairs at 2.75 Å, none at 2.78 Å, half at 6.02 Å and half at 6.72 Å", "energy_meV_per_magnetic_atom": -201}, {"order": "parallel spins", "energy_meV_per_magnetic_atom": 0}]}, "structure": {"cell": {"a": 12.041, "b": 5.539, "c": 7.12, "beta": 119.16}, "sites": [["Tl", "4i", 0.1744, 0, 0.632], ["Fe", "4g", 0, 0.2486, 0], ["Se", "4i", 0.1771, 0, 0.0895], ["Se", "4i", 0.4592, 0, 0.7075]], "relaxed_in": "r²SCAN+rVV10", "starting_structure": "a measured one from the Crystallography Open Database"}, "measured": ["The measured magnetic order is antiferromagnetic, collinear, by magnetic susceptibility, on a single crystal (Seidov et al., Physical Review B, 2001).", "The measured ordered moment of its Fe atoms is 2.1 ± 0.2 μB (quoted by Li et al., Physical Review B, 2021).", "A real order can be non-collinear, or repeat over a longer distance than any of the few arrangements that are calculated.", "An ordered moment that is measured by neutrons includes the orbital part, and in an antiferromagnet is lowered by zero-point fluctuations of the spins, while a calculated one is the spin within a sphere."], "ground_state": {"method": "r²SCAN+rVV10", "program": "dft", "energy_above_hull_meV_per_atom": 0}, "notes_on_the_results": {"notes": ["By their coarse meshes of k-points, the list's energies can be several meV off.", "Spins are opposed in all of the Fe–Fe pairs at 2.75 Å and in all at 2.78 Å.", "This is the lowest state found from 22 collinear starts. The list's distances and energies, per Fe, are from rougher runs with fewer k-points, on one structure close to the final one. With the two compared states relaxed and with the full k-points, this state lies 494 meV per Fe below parallel spins. The list leaves out further states, from −182 up. In the list, the states at −201 and 0 are metals.", "Parallel spins stay a metal, where this order has a gap. They may have missed a filling of the orbitals that would give them one too, so the difference between the two may not be a coupling of the spins."]}}